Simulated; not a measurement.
{"step": "HF* → F* + H*", "covered_by": "F*, 10 in the cell, or 9.8 a nm²", "face": "Ru(0001)", "about": "Part of a network of reactions for the thermal atomic layer deposition of Ru on itself. The slab was cut from the crystal at rev-vdW-DF2's lattice (a = 2.711, c = 4.276 Å), and is 6.4 Å thick, with its lowest 50% of atoms held. In rev-vdW-DF2's tests of this slab with Cl, CO and an adatom, a finer k-mesh than the energies' moved an energy of adsorption by up to 0.01 eV (0.5%), a wider cell (where the site was the same) by 0.01 eV (0.6%), and more held layers by 0.07 eV (3.3%), where the percentages are of those energies' mean size.", "method": "Plane-wave PAW DFT in our DFT code. rev-vdW-DF2 made the structures and vibrations, from starts that learned potentials proposed, and r²SCAN+rVV10, optB88-vdW and RPBE are single points on those structures. optB88-vdW is close kin to rev-vdW-DF2, so their agreement shows little. RPBE has no dispersion, so it binds large fragments too weakly, to the slab and to each other. A star marks what is adsorbed. Energies are electronic, with no zero-point energy unless they say so. PET-MAD ran with D3 dispersion. The slab is Ru64, with its lowest 32 atoms held, in a cell of 1.02 nm² by 22.5 Å, with a dipole correction. Its k-mesh is 2×2 shifted for structures and 3×3 shifted for energies, which are extrapolated from a Gaussian smearing of 0.2 eV. Each energy had a search for lower electronic states. rev-vdW-DF2's also tested for a magnet, and the other methods have spin only where it found one. In a bond or a structure the slab's atoms are marked (s) and the layer's (l), and z is from the slab's highest atom under the layer alone. Atoms count as bonded within 1.22 times the sum of their covalent radii plus 0.1 Å, and hollows of different stacking aren't told apart. Wavenumbers are with the slab held still, so by the reduced mass the stretch of a bond to one of its atoms is too low, by up to about half where that atom is much the lighter. The layer is held still too, so the stretch of a heavy atom's bond to one of its light atoms can be several times too low. The layer's copies are spectators, and whatever the equation names is added to them. Every structure has that same count, which stay whole on the slab but are arranged anew, and its energy is taken against the layer alone, as its own search arranged it, which needn't be the lowest way. What is added can squeeze the spectators into the rest of a small cell, which can cost more than on a wide face at this coverage. Only a metal atom that is added, bare or in a complex, may bond to spectators, and not if one of its ligands is their like. Any other bond to one counts as another species, and so as another step. Whether such a layer would form, or last at a process's temperature, isn't tested here. Each reactant and product is at its lowest found, in a cell of its own with the whole layer.", "the_layer_alone_in_rev-vdW-DF2": {"copies_by_their_bonds": {"F to 3 Ru": 6, "F to 1 Ru": 4}}, "search": "The learned potential PET-MAD began 18 scans and 40 guesses with the bonds half made, tried tops in 64 further arrangements of the spectators, and refined the lowest. DFT tried 3 of its lowest paths, and a lower one may exist. Moves between sites, of the spectators too, are taken to be faster than the step.", "known_errors": ["Against 15 barriers of small molecules on Ru, Rh, Ir and NiAl, derived from measurements (three are those of functionals that match molecular beams, one of them RPBE), the mean absolute error was 0.41 eV (46% of the mean size) in rev-vdW-DF2, 0.50 (55%) in r²SCAN+rVV10, 0.35 (39%) in optB88-vdW and 0.16 (18%) in RPBE. On average rev-vdW-DF2 put the 7 from the gas 0.56 eV (77%) too low, the 5 splittings on the surface 0.29 eV (31%) too low and the 3 recombinations 0.28 eV (22%) too high. In rev-vdW-DF2, 29 differences between them of over 0.2 eV (0.87 on average) were 58% off, and 86% had the right sign. So rev-vdW-DF2 missed our pass mark (0.2 eV and 25%, with differences under 50% off and 85% right in sign). RPBE met it. Trends between faces are barely tested. No measured case had a halogen, a precursor or a large ligand, or was on Mo or a silicide.", "That check is of clean faces. Among spectators only two values were checked, water's binding among O on Ru and CO's barrier to burning among O on Rh (with 0.44 of a layer, against the measured 0.5), and the mean absolute error was 0.18 eV (20% of the mean size) in rev-vdW-DF2, 0.33 (37%) in r²SCAN+rVV10, 0.18 (21%) in optB88-vdW and 0.27 (30%) in RPBE. These are too few for a pass.", "A lower arrangement may exist. A fragment that is no step's reactant has seldom had such a start.", "Of 161 random states and tops on covered faces, a search twice as long from another seed found one lower by over 0.1 eV for 29 (18%), by 1.12 eV at most, and only a higher one for 25. It found one for 1 of the 2 that had none.", "In 14 random cases with no spin in the narrower cells, VASP's r²SCAN+rVV10 gave the saddles' heights over their two ends within 0.008 eV of this program's on average (1.0% of their mean size), and 0.04 eV at worst."], "outcome": "The top is a saddle that was converged on DFT's forces, with a negative curvature along its mode. DFT relaxations from its two sides gave the structures before and after it. Those could stop at 0.05 eV/Å, so either may be a shelf and no true minimum.", "top_above_the_reactants_eV": {"covered": {"rev-vdW-DF2": 1.62, "r²SCAN+rVV10": 1.74, "optB88-vdW": 1.62, "RPBE": 1.65, "range": "0.12 eV, 7% of their mean size (0.12 eV without RPBE)"}, "clean": {"rev-vdW-DF2": 0.35, "r²SCAN+rVV10": 0.36, "optB88-vdW": 0.38, "RPBE": 0.48}}, "top_above_the_free_molecule_eV": {"covered": {"r²SCAN+rVV10": 0.82, "optB88-vdW": 0.86, "RPBE": 1.4, "signs": "agree"}, "clean": {"rev-vdW-DF2": 0.13, "r²SCAN+rVV10": 0.03, "optB88-vdW": 0.15, "RPBE": 0.52}}, "top_above_the_products_eV": {"covered": {"r²SCAN+rVV10": 1.29, "RPBE": 1.07}, "clean": {"rev-vdW-DF2": 1.14, "r²SCAN+rVV10": 1.31, "optB88-vdW": 1.16, "RPBE": 1.05}}, "reaction_energy_eV": {"covered": {"rev-vdW-DF2": 0.47, "r²SCAN+rVV10": 0.45, "optB88-vdW": 0.47, "RPBE": 0.59, "range": "0.14 eV, 28% of their mean size (0.02 eV without RPBE)", "signs": "agree"}, "clean": {"rev-vdW-DF2": -0.79, "r²SCAN+rVV10": -0.95, "optB88-vdW": -0.78, "RPBE": -0.57}}, "rise_of_the_top_from_the_clean_face_eV": {"r²SCAN+rVV10": 0.79, "optB88-vdW": 0.71, "signs": "agree"}, "rates": {"about": "By transition-state theory, at kT/h over the highest in free energy of the top and the two sides, with no tunnelling, diffusion or count of equivalent paths. Where two fragments meet, a constant is per site, and is to be multiplied by both coverages. The adsorbate's atoms vibrate harmonically on a rigid slab, with imaginary modes and those under 50 cm⁻¹ raised to that, which understates the entropy of what is loosely bound. They leave out the layer's own vibrations and the entropy of its arrangements.", "°C": [200, 300, 400], "forward": {"rev-vdW-DF2_zero_point_change_to_the_top_eV": -0.15, "rev-vdW-DF2_prefactor_over_the_top_at_300_°C_per_s": "1.4e+13", "log10_rate_constant_per_s": {"rev-vdW-DF2": [-2.7, 0.2, 2.2], "r²SCAN+rVV10": [-3.9, -0.9, 1.3], "optB88-vdW": [-2.6, 0.2, 2.2], "RPBE": [-3.0, -0.1, 1.9], "range": [1.3, 1.1, 0.9], "range_without_RPBE": [1.3, 1.1, 0.9]}}, "backward": {"rev-vdW-DF2_zero_point_change_to_the_top_eV": -0.07, "rev-vdW-DF2_prefactor_over_the_top_at_300_°C_per_s": "7.4e+12", "log10_rate_constant_per_s": {"rev-vdW-DF2": [1.3, 3.3, 4.8], "r²SCAN+rVV10": [-0.3, 2.1, 3.7], "optB88-vdW": [1.2, 3.3, 4.8], "RPBE": [2.1, 4.1, 5.4], "range": [2.4, 2.0, 1.7], "range_without_RPBE": [1.6, 1.2, 1.1]}}, "from_the_gas": {"about": "Of an ideal gas that is trapped at every collision, and then either leaves or takes this step, on 15 sites a nm². It assumes a free way to where the path begins, which may be a ready hole in the layer, so the real chance may be orders of magnitude lower.", "collisions_per_site_and_s_at_10_Pa": [18000.0, 16000.0, 15000.0], "log10_chance_per_collision_if_the_way_in_is_free": {"rev-vdW-DF2": [-11.0, -9.5, -8.4], "r²SCAN+rVV10": [-10.3, -8.9, -7.9], "optB88-vdW": [-10.7, -9.2, -8.2], "RPBE": [-16.5, -14.0, -12.2], "range": [6.2, 5.1, 4.3], "range_without_RPBE": [0.7, 0.6, 0.5]}}}, "in_rev-vdW-DF2": {"apart": {"HF*": "F to 1 Ru", "F*": "F to 1 Ru", "H*": "H to 3 Ru"}, "along_the_path": {"before": {"eV_against_the_top_on_the_structures_mesh": -1.2, "parting_F1–H2_Å": 1.04, "bonded": "F to 1 Ru"}, "top": {"eV_against_the_top_on_the_structures_mesh": 0.0, "parting_F1–H2_Å": 1.38, "bonded": "F to 1 Ru; H to 2 Ru"}, "after": {"eV_against_the_top_on_the_structures_mesh": -1.04, "parting_F1–H2_Å": 3.27, "bonded": "F to 1 Ru; H to 3 Ru"}}, "at_the_top": {"bonds_to_the_slab_Å": {"F1–Ru(s)": [2.05], "H2–Ru(s)": [1.81, 1.91]}, "bader_charge_e": -0.35, "bader_charges_e": {"F1": -0.55, "H2": 0.2}, "work_function_eV": {"the_layer_alone": 7.27, "with_it": 7.41}, "wavenumbers_cm-1": "795i 117 248 464 579 1078", "to_the_nearest_spectators_Å": ["H2–F(l) 2.35", "H2–F(l) 2.38", "F1–F(l) 3.11"], "structure_Å": "F1 0.00 0.00 2.00; H2 0.74 0.93 1.30; Ru(s) -0.14 -0.10 -0.05; Ru(s) 1.29 2.23 0.17; F(l) 2.80 1.99 1.70; F(l) -0.05 3.16 1.57; F(l) 2.64 -1.58 1.56"}}, "notes": ["HF* is bound differently on the clean face (no bond to the slab), so the two faces' values are of unlike states."], "doubts": ["Some of these results are doubtful; see the notes after them."], "notes_on_the_results": {"doubts": ["In rev-vdW-DF2 2 of 3 starts of HF* didn't stay as they were. The lowest of those bonded to a spectator, or changed or pushed off one, 0.15 eV below the given state, which may be short-lived."]}, "run_times": ["a search for a fragment's layers with the learned potential PET-MAD (88 atoms): 1,569 s on 16 vCPUs (AMD EPYC).", "anneals by molecular dynamics, and relaxations with a learned potential, and not DFT (74 atoms): 100 s on one shared H100.", "relaxations with a learned potential, and not DFT (74 atoms): 1 s on one shared H100.", "rev-vdW-DF2 relaxation of a slab in our DFT code, 5 runs (74 atoms): 46 to 102 s each on 16 vCPUs (AMD EPYC, Intel Xeon).", "rev-vdW-DF2 single point on a slab in our DFT code, with a search for lower electronic states, 3 runs (74 to 76 atoms): 87 to 382 s each on 16 vCPUs (AMD EPYC, Intel Xeon).", "a search for a fragment's poses with the learned potential PET-MAD (66 atoms): 107 s on 16 vCPUs (AMD EPYC).", "a search for a step's saddles with the learned potential PET-MAD, 2 runs (66 to 76 atoms): 487 to 1,836 s each on 16 vCPUs (AMD EPYC).", "a search for a fragment's poses among spectators with the learned potential PET-MAD (76 atoms): 398 s on 16 vCPUs (Intel Xeon).", "rev-vdW-DF2 search for a saddle and its ends in our DFT code, with the learned potential PET-MAD choosing the steps (76 atoms): 1,624 s on 16 vCPUs (AMD EPYC).", "r²SCAN+rVV10 single point on a slab in our DFT code, with a search for lower electronic states, 2 runs (74 to 76 atoms): 110 to 249 s each on 16 vCPUs (AMD EPYC, Intel Xeon).", "optB88-vdW single point on a slab in our DFT code, with a search for lower electronic states, 2 runs (74 to 76 atoms): 39 to 64 s each on 16 vCPUs (AMD EPYC).", "RPBE single point on a slab in our DFT code, with a search for lower electronic states, 2 runs (74 to 76 atoms): 26 to 42 s each on 16 vCPUs (AMD EPYC, Intel Xeon).", "rev-vdW-DF2 force constants of an adsorbate by finite differences in our DFT code (76 atoms): 146 s on 16 vCPUs (AMD EPYC)."]}